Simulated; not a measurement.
{"formula": "Pd2ZrIn", "space_group": "P6_3/mmc", "property": "orbital make-up of the electronic states", "method": {"name": "r²SCAN, with Löwdin's projections of the states", "program": "our DFT code", "known_error": "In our tests on 61 crystals, our DFT code and VASP agreed within 0.05 eV on a centre and 1 point on a share nine times in ten, but another choice of orbitals often changes a share by 10 to 60% of itself, and typically moves a centre by 0.1 eV, or by 0.3 for an early metal's d and 0.7 for a metal's p."}, "notes": ["Our DFT code projects the states on free atoms' orbitals, made orthogonal by Löwdin's method, and our own script averages over energy, so counts and shares are approximate.", "A shell's centre is the mean energy of the middle 80% of its filled states, over all its element's atoms, and its marks are the means around their 10% and 90% points. Its count includes its share of the bonds, so a formally empty shell has one too.", "Energies are from the Fermi level, and states are counted down to −12 eV, or −17 for Zr 4d, In 5s and In 5p. A shell may have gaps between its marks, so its centre is a mean and needn't be a level. Weight in a distant band can pull a mark far out, and the centre too.", "Densities of states are of both spins, and are converged to about 5%, except beside narrow peaks and in dips. Those at the Fermi level are averaged over about 0.1 eV, so beside a steep edge they take in its tail.", "The rest of the states lies in shells that aren't named, such as most elements' outer s, or in no orbital, as between the atoms. Most metals' empty p shells aren't projected on, so their neighbours' counts and shares take in part of that weight.", "These states are calculated without spin–orbit coupling, which would split In 5p."], "values": {"filled_shells": {"Pd 4d": {"electrons_per_atom": 9.2, "centre_eV": -3.49, "lower_mark_eV": -4.8, "upper_mark_eV": -2.1}, "Zr 4d": {"electrons_per_atom": 2.8, "centre_eV": -2.27, "lower_mark_eV": -5.2, "upper_mark_eV": -0.2}, "In 5s": {"electrons_per_atom": 1.2, "centre_eV": -6.15, "lower_mark_eV": -7.8, "upper_mark_eV": -1.7}, "In 5p": {"electrons_per_atom": 2.3, "centre_eV": -2.84, "lower_mark_eV": -5.3, "upper_mark_eV": -0.3}}, "states_at_the_fermi_level_per_eV_per_atom": 0.61, "mean_states_per_eV_per_atom_in_ranges_from_the_fermi_level": {"−1.5 to 0 eV": 0.52, "−0.3 to 0 eV": 0.7, "0 to 0.3 eV": 0.47, "0 to 1.5 eV": 0.47}, "shares_at_the_fermi_level_percent": {"Zr 4d": 46, "In 5p": 26, "Pd 4d": 15, "In 5s": 1, "the rest": 12}, "states_at_the_fermi_level_per_eV_per_atom_of_its_element": {"Pd 4d": 0.18, "Zr 4d": 1.11, "In 5s": 0.027, "In 5p": 0.64}}, "structure": {"cell": {"a": 4.494, "c": 8.495}, "sites": [["Pd", "4f", "1/3", "2/3", 0.5886], ["Zr", "2c", "1/3", "2/3", 0.25], ["In", "2a", 0, 0, 0]], "relaxed_in": "r²SCAN", "starting_structure": "a calculated one from the Alexandria database"}, "ground_state": {"method": "r²SCAN", "program": "our DFT code", "energy_above_hull_meV_per_atom": 56, "magnetic_order": "none"}, "notes_on_the_results": {"notes": ["Within 1.5 eV of the Fermi level the density of states, per eV and atom and averaged over about 0.1 eV, is highest (0.71) at −0.15 eV. Within 1.5 eV of the Fermi level it is lowest (0.24) at the upper end of that range.", "The remaining notes are on the crystal's structure and ground state.", "The crystal lies 56 meV per atom above another structure of this formula, one from the Materials Project in space group Fm-3m."]}, "run_times": {"this_property": ["Our DFT code, r²SCAN single point with density of states (8 atoms, 405 k-points, 2,312-point k-mesh for the density of states): 90 s on 4 vCPUs (Intel Xeon)."]}}